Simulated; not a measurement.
{"formula": "KO3", "space_group": "I4/mcm", "property": "altermagnetism and spin splitting", "method": {"name": "r²SCAN", "program": "dft", "known_error": "Its classing of a given order agreed with a second analysis for all 137 antiferromagnets in our tests, and r²SCAN overstated the largest splitting by 40% in the one metal that we set against photoemission (Yang et al., arXiv:2405.12575)."}, "notes": ["These values belong to the calculated collinear order, which may well not be the real one, and another order would have others.", "A mean splitting is over a k-mesh with points where symmetry allows no splitting, which in our tests made it typically 5% too low, and can hide most of a small one.", "The remaining notes are on the crystal's structure and ground state.", "Where the moments lie on non-metals, the gap in r²SCAN can be far narrower than a hybrid functional's.", "r²SCAN can choose the wrong magnetic order, or give one to a crystal that really has none."], "caution": "Some of these results are doubtful; see the notes after them.", "structure": {"cell": {"a": 8.614, "c": 7.066}, "sites": [["K", "4a", 0, 0, 0.25], ["K", "4b", 0, 0.5, 0.25], ["O", "8h", 0.22, 0.72, 0], ["O", "16k", 0.0665, 0.7507, 0]], "relaxed_in": "r²SCAN", "starting_structure": "a measured one from the Crystallography Open Database"}, "values": {"is_altermagnet": true, "largest_spin_moment_within_a_sphere_μB": 0.3, "wave_type": "d", "mean_splitting_in_the_top_1_eV_of_filled_states_eV": 0.009, "mean_splitting_in_the_bottom_1_eV_of_empty_states_eV": 0.009, "largest_splitting_in_those_filled_states_eV": 0.078, "is_clearly_below_other_sorts_of_order": false, "best_other_order_less_best_altermagnet_meV_per_magnetic_atom": 0.2}, "ground_state": {"method": "r²SCAN", "program": "dft", "energy_above_hull_meV_per_atom": 45, "magnetic_order": "antiferromagnetic"}, "notes_on_the_results": {"notes": ["In the calculated order, spins are parallel out to 2.24 Å, and opposed in all of the O1–O2 pairs at 3.00 Å and in all of the O2–O2 pairs at 3.14 Å. An element's sites are numbered as they come in the structure. The real crystal's pattern can be another.", "It is an altermagnet, of d-wave type. No translation or inversion takes one spin's atoms to the other's, but a fourfold rotation does. So the two spins' bands are split, with a sign that changes across two surfaces through Γ. Of the orders that were searched, the best that isn't an altermagnet lies within 0.5 meV per O of it, which is too close to rank. That compares the best order of each sort on the structure and k-points of the search's rougher runs, and so leaves out what each gains by relaxing. An order that alternates from cell to cell is no altermagnet. For each of the 3 distinct ways to double the cell, the one that is most like this order was also run, with no atom moved from this order's own relaxed structure. The lowest of those, which alternates across the (110) planes, lies within 0.5 meV per O of it, which is too close to rank. The energy that is given for the best other order counts the lowest of the doubled cells too.", "The splittings leave out spin–orbit coupling, and are between each band and the same band of the other spin at its k-point. The largest splitting found in the top 1 eV of the filled states is 0.078 eV, between −1.07 and −0.99 eV from the valence top, at a point near k = (0.62, 0.37, 0.17). Bands are paired in order of energy, which understates a splitting where they cross. Here k is in the reciprocal axes of the conventional cell."]}, "run_times": {"this_property": ["r²SCAN single point (16 atoms, 4×4×4 k-mesh, spin-polarised): 22 s on 4 vCPUs (AMD EPYC).", "r²SCAN single point, 3 runs (32 atoms, 32 k-points, spin-polarised): 11 to 15 s each on 16 vCPUs (AMD EPYC), summing to 38 s.", "Together these used 12 vCPU-minutes."]}}